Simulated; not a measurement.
{"formula": "Ag2Ga6Al", "space_group": "R3", "property": "electric field gradients and quadrupole couplings", "method": {"name": "r²SCAN", "program": "dft", "known_error": "In our tests on 74 crystals, 83 quadrupole couplings of various elements lay typically 10% from the measured ones, and within 25% four times in five, though small ones can be far off."}, "notes": ["The gradients are for atoms at rest. Vzz is the tensor's principal value of largest size. A coupling is the size of eQVzz/h, for the isotope's tabulated quadrupole moment Q (Stone, IAEA, INDC(NDS)-0833, 2021). A site's number counts its element's sites in the structure's order."], "caution": "Some of these results are doubtful; see the notes after them.", "values": {"sites": {"Ag1": {"Vzz_1e21_V_per_m2": 0.34, "asymmetry": 0.0}, "Ag2": {"Vzz_1e21_V_per_m2": -1.48, "asymmetry": 0.0}, "Ga1": {"Vzz_1e21_V_per_m2": -2.02, "asymmetry": 0.66, "isotope": "69Ga", "quadrupole_coupling_size_MHz": 8.35, "highest_NQR_line_MHz": 4.47}, "Ga2": {"Vzz_1e21_V_per_m2": -2.71, "asymmetry": 0.97, "isotope": "69Ga", "quadrupole_coupling_size_MHz": 11.2, "highest_NQR_line_MHz": 6.43}, "Al": {"Vzz_1e21_V_per_m2": -0.66, "asymmetry": 0.0, "Vzz_axis": "along c (towards a neighbouring Ag)", "isotope": "27Al", "quadrupole_coupling_size_MHz": 2.35, "highest_NQR_line_MHz": 0.705}}}, "structure": {"cell": {"a": 7.01, "c": 11.423}, "sites": [["Ag", "3a", 0, 0, 0], ["Ag", "3a", 0, 0, 0.2443], ["Ga", "9b", 0.0209, 0.2696, 0.5936], ["Ga", "9b", 0.0796, 0.6903, 0.0849], ["Al", "3a", 0, 0, 0.7713]], "relaxed_in": "r²SCAN", "starting_structure": "a calculated one from the Alexandria database"}, "ground_state": {"method": "r²SCAN", "program": "dft", "energy_above_hull_meV_per_atom": 119, "magnetic_order": "none"}, "notes_on_the_results": {"notes": ["By Löwdin's projections, Al's p orbital along the axis of Vzz holds 0.74 electrons, and the two across it 0.65 each on average. These counts move charge from anions to cations, so they compare only between sites with like neighbours, and to about 0.03 electron. In our tests an imbalance of under 0.2 electron followed the gradient poorly.", "At Ag1, Ag2, Ga1 and Ga2, a coarser mesh of k-points may change the gradient by up to a quarter, or by 0.04 × 10²¹ V/m² where it is small.", "Where the asymmetry is near 1, Vzz's sign and axis say little."]}, "run_times": {"this_property": ["r²SCAN single point with electric field gradients, 2 runs (9 atoms): 22 s (1,372 k-points) and 45 s (2,916 k-points) on 16 vCPUs (Intel Xeon).", "r²SCAN single point (9 atoms, 640 k-points): 13 s on 16 vCPUs (Intel Xeon).", "Together these used 21 vCPU-minutes."]}}